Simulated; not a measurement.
{"series": "recombinative desorption, as the reaction changes (crystal: Ge; face: (001)-2×1; cover of the other sites: H; site: two neighbouring top atoms that aren't dimerised; strain: strained by −1.5% in its plane)", "what_changes": "the reaction", "about": "These values are gathered from the members' own records, and the series may have further members that aren't given here. A pair of members is compared in the methods that have both. The methods disagree on it if two put it in opposite orders, each by more than any stated margin, and it's otherwise too close to tell if one is within that margin. Signs are counted likewise. A percentage is null where the mean size is within the margin. Agreement between methods doesn't show that they're right.", "quantities": [{"quantity": "the reaction energy, in eV", "methods_and_checks": ["Plane-wave PAW DFT on slabs in the DFT code, with no zero-point terms. A learned potential proposed the structures, r²SCAN+rVV10 converged them, and any other method is a single point on those. This sort of step missed our check against measurements. Against 6 measured barriers to the desorption of H₂ from Si, Ge and diamond, and of HCl and HBr from Ge, with zero-point terms added and the lowest of our mechanisms for each, r²SCAN+rVV10 was off by 0.33 eV on average (15% of their mean size), and too high in 4. On the same structures the error was 0.34 eV (15%) in HSE06-D3(BJ), 0.43 eV (19%) in rev-vdW-DF2, 0.49 eV (21%) in RPBE. Of 8 differences over 0.3 eV between those cases, r²SCAN+rVV10 had the right sign in 8, and was off by 0.63 eV (39%) on average. Most of the references rest on desorption peaks with an assumed prefactor, and are uncertain by about 15%. The largest misses, on diamond, are each for one mechanism. RPBE has no dispersion term, so can put a state that dispersion binds, as it does a large adsorbed molecule, far too high. The methods' agreement is therefore also counted without it. A value “on a cluster” is a hybrid's on the slab, corrected to the named method on a cluster that is cut from it, and so isn't independent of that hybrid's."], "members": [{"member": "Cl* + H* → HCl(g), with one atom from each of two neighbouring top atoms that aren't dimerised (GeH–Cl and GeH–H)", "r²SCAN+rVV10": 0.54, "HSE06-D3(BJ)": 0.56, "rev-vdW-DF2": 0.48, "RPBE": 0.09, "ωB97M-V on a cluster": 0.58}, {"member": "H* + H* → H₂(g), with one atom from each of two neighbouring top atoms that aren't dimerised (GeH–H and GeH–H)", "r²SCAN+rVV10": -0.04, "HSE06-D3(BJ)": 0.0, "rev-vdW-DF2": -0.12, "RPBE": -0.31, "ωB97M-V on a cluster": 0.04}], "agreement": {"margin": 0.03, "all methods but RPBE and ωB97M-V on a cluster": {"on_each_member's_sign": {"agree": 1, "disagree": 0, "too_close_to_tell": 1}, "on_each_pair's_order": {"agree": 1, "disagree": 0}}, "all methods": {"on_each_member's_sign": {"agree": 1, "disagree": 1}, "on_each_pair's_order": {"agree": 1, "disagree": 0}}, "HSE06-D3(BJ) against r²SCAN+rVV10": {"on_each_member's_sign": {"agree": 1, "disagree": 0, "too_close_to_tell": 1}, "on_each_pair's_order": {"agree": 1, "disagree": 0}, "mean_difference": 0.03, "mean_absolute_difference_as_percent_of_the_mean_size": 10.3, "mean_absolute_difference_in_changes_between_members_as_percent_of_their_mean_size": 3.4}, "rev-vdW-DF2 against r²SCAN+rVV10": {"on_each_member's_sign": {"agree": 2, "disagree": 0}, "on_each_pair's_order": {"agree": 1, "disagree": 0}, "mean_difference": -0.07, "mean_absolute_difference_as_percent_of_the_mean_size": 24.1, "mean_absolute_difference_in_changes_between_members_as_percent_of_their_mean_size": 3.4}, "RPBE against r²SCAN+rVV10": {"on_each_member's_sign": {"agree": 2, "disagree": 0}, "on_each_pair's_order": {"agree": 1, "disagree": 0}, "mean_difference": -0.36, "mean_absolute_difference_as_percent_of_the_mean_size": 124.1, "mean_absolute_difference_in_changes_between_members_as_percent_of_their_mean_size": 31.0}, "ωB97M-V on a cluster against r²SCAN+rVV10": {"on_each_member's_sign": {"agree": 1, "disagree": 1}, "on_each_pair's_order": {"agree": 1, "disagree": 0}, "mean_difference": 0.06, "mean_absolute_difference_as_percent_of_the_mean_size": 20.7, "mean_absolute_difference_in_changes_between_members_as_percent_of_their_mean_size": 6.9}}}]}